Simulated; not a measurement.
{"formula": "Y3InO", "space_group": "P-1", "property": "plasma frequency and Fermi velocity", "method": {"name": "r²SCAN+rVV10", "program": "The DFT code and BoltzTraP2 26.3.1", "known_error": "In our tests on 28 metals, its plasma frequencies missed the measured ones by 13% in the median and were mostly too high, most of all in the magnets Fe and FeSn, at 1.7 and 2.6 times the measured."}, "notes": ["BoltzTraP2 interpolated the bands from 4874 irreducible k-points. The sums over the Fermi surface are at 300 K, without spin–orbit coupling. The plasma frequency is Drude's, unscreened. All electrons are taken to have one mean free path λ, which isn't calculated. Correlations that make electrons heavier are left out.", "These are the figures of the magnetic order that is given, and can change much with that order."], "values": {"plasma_frequency_eV": 1.02, "rms_fermi_velocity_1e5_m_per_s": 1.82, "resistivity_times_mean_free_path_1e-16_ohm_m2": 91.3, "lowest_plasma_frequency_eV": 0.91, "highest_plasma_frequency_eV": 1.15, "resistivity_times_mean_free_path_along_best_axis_1e-16_ohm_m2": 73.7, "resistivity_times_mean_free_path_along_worst_axis_1e-16_ohm_m2": 107}, "structure": {"cell": {"a": 6.41, "b": 6.693, "c": 6.809, "alpha": 91.57, "beta": 117.09, "gamma": 98.69}, "sites": [["Y", "2i", 0.0262, 0.2086, 0.3604], ["Y", "2i", 0.1674, 0.3683, 0.9202], ["Y", "2i", 0.4164, 0.8927, 0.2147], ["In", "2i", 0.3978, 0.6234, 0.6044], ["O", "2i", 0.1079, 0.6832, 0.9658]], "relaxed_in": "r²SCAN+rVV10", "starting_structure": "a calculated one from the Alexandria database"}, "ground_state": {"method": "r²SCAN+rVV10", "program": "dft", "energy_above_hull_meV_per_atom": 70, "magnetic_order": "antiferromagnetic"}, "notes_on_the_results": {"notes": ["The plasma frequency is 1.15 eV at 15° from a, 0.99 at 15° from the normal to the ac plane and 0.91 at 7° from the normal to the ab plane, with a root mean square of 1.02. On their own k-mesh, these sums have 0.31 states per eV and atom at the Fermi level.", "The resistivity times λ is 73.7 × 10⁻¹⁶ Ω m² at 11° from a, 100 at 15° from [111] and 107 at 22° from [01−1], with a harmonic mean of 91.3.", "The remaining notes are on the crystal's structure and ground state.", "The crystal lies 70 meV per atom above another structure of this formula, one built by analogy with a form of Pr₃InO, in space group Pm-3m.", "Each spin is spread over several atoms or lies between them. The spin density's absolute value adds up to 0.91 μB per formula unit, and the moments within atomic spheres, without their signs, to 0.08. The state that counts as parallel spins has a net moment of 0.68 μB per formula unit, though part of that state's own spin density is opposed, so that its absolute value adds up to 0.89. DFT often gives a metal weak moments that the real one lacks, so this one's may not be real."]}, "run_times": {"this_property": ["r²SCAN+rVV10 single point with band energies, 16 runs (20 atoms, 192 k-points, spin-polarised): from 2.4 min (bands at 242 k-points) to 16 min (bands at 320 k-points) on 16 vCPUs (Intel Xeon), summing to 1.7 h.", "BoltzTraP2, band interpolation and Boltzmann transport, 4 runs (20 atoms, 20 bands): from 6 s (85 irreducible k-points) to 18 s (1,711 irreducible k-points) on 4 vCPUs, summing to 38 s.", "BoltzTraP2, band interpolation and Boltzmann transport (20 atoms, 20 bands, 4,874 irreducible k-points): 78 s on 32 vCPUs (AMD EPYC).", "Together these used 28 vCPU-hours."]}}